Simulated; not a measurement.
{"formula": "Fe3Ni2Pd", "space_group": "Cmmm", "property": "magnetic ground state among collinear orders", "method": {"name": "r²SCAN", "program": "dft", "known_error": "On metals of V to Ni other than oxides and halides in our tests, it told rightly whether a magnet has a net moment or is an antiferromagnet in 82 of 96, made strong magnets' net moments 14% too large on average, and gave moments to 13 of 22 that have no magnetic order. Its competing phases and elements may have used any of our builds. Put on one zero, their energies agreed within 0.13 meV per atom in nine of ten, but about one magnetic run in fifty ended in another state."}, "notes": ["The moments are spins alone, and a site's is that within a sphere whose radius is about 0.4 of its atom's shortest bond.", "A label such as Fe1 counts that element's sites, in the structure's order.", "Moments that are too large can reverse the polarisation's sign, as they do in iron.", "r²SCAN puts the magnetic metals Cr, Fe and Co too low in energy beside many of their compounds, so one that has been made can seem unstable, most of all where that element is among its competing phases.", "In our tests r²SCAN made most magnetic metals' net moments too large, a few by over half. A weak moment can be several times too large, and even a large one may not be real."], "caution": "Some of these results are doubtful; see the notes after them.", "structure": {"cell": {"a": 3.652, "b": 10.821, "c": 3.652}, "sites": [["Fe", "2a", 0, 0, 0], ["Fe", "4i", 0, 0.3276, 0], ["Ni", "4j", 0, 0.1703, 0.5], ["Pd", "2c", 0.5, 0, 0.5]], "relaxed_in": "r²SCAN", "starting_structure": "a calculated one from the Alexandria database"}, "values": {"magnetic_order": "ferromagnetic", "kind_of_order_is_decided_in_this_method": true, "net_moment_μB_per_formula_unit": 10.52, "magnetisation_T": 1.7, "site_moments_μB": {"Fe1": 3.12, "Fe2": 3.01, "Ni": 0.79, "Pd": 0.34}, "spin_polarisation_at_fermi_level_percent": -51, "list_of_orders": [{"order": "parallel spins", "energy_meV_per_magnetic_atom": 0}, {"order": "spins opposed in 1/4 of the Fe2–Fe2 pairs at 2.48 Å, 1/4 of the Fe1–Fe2 pairs at 2.61 Å, half at 3.55 Å and none of the Fe1–Fe1 pairs at 3.66 Å", "energy_meV_per_magnetic_atom": 110}, {"order": "spins opposed in none of the Fe2–Fe2 pairs at 2.48 Å, none of the Fe1–Fe2 pairs at 2.61 Å, none at 3.55 Å and all of the Fe1–Fe1 pairs at 3.66 Å", "energy_meV_per_magnetic_atom": 132}, {"order": "spins opposed in all of the Fe2–Fe2 pairs at 2.48 Å, none of the Fe1–Fe2 pairs at 2.61 Å, all at 3.55 Å and none of the Fe1–Fe1 pairs at 3.66 Å", "energy_meV_per_magnetic_atom": 152}]}, "ground_state": {"method": "r²SCAN", "program": "dft", "energy_above_hull_meV_per_atom": 25}, "notes_on_the_results": {"notes": ["By their coarse meshes of k-points, the list's energies can be several meV off.", "The polarisation is averaged over about 0.1 eV, and is negative since it favours the minority spin.", "This is the lowest state found from 15 collinear starts. The list's distances and energies, per Fe or Ni atom, are from rougher runs with fewer k-points, on the structure relaxed from parallel spins. With the two compared states relaxed and with the full k-points, the best other state of short period (spins opposed in none of the Fe2–Fe2 pairs at 2.48 Å, none of Fe1–Fe2 at 2.61 Å, none at 3.55 Å and all of Fe1–Fe1 at 3.66 Å) lies 131 meV per Fe or Ni atom higher. An order that turns over less often, as with two layers up and two down, or unevenly, as with one spin in four, lies closer to parallel spins, at +110 meV per Fe or Ni atom in the rougher runs, but isn't counted as the best other state. The list leaves out further states, from +160 up."]}}